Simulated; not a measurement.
{"formula": "NbSiO4", "space_group": "I4_1/amd", "property": "infrared spectrum", "method": {"name": "r²SCAN, from the harmonic vibrations at Γ and the Born charges, with those charges from Berry phases, and with the electronic permittivity in HSE06", "program": "dft", "known_error": "In our tests of r²SCAN on 200 measured infrared and Raman lines of 41 crystals, half of the frequencies were within 1.6% and nine in ten within 7%, soft ones worst, but no intensity was compared with a measurement; none of those tests was on a magnet."}, "notes": ["In our tests HSE06's electronic permittivity was 5% below the measured one in MnO, and 7 to 25% below PBEsol+U's in four oxides.", "By symmetry, the optical modes are 2A1g + 4B1g + B2g + 5Eg, seen in Raman spectra alone; 3A2u + 4Eu, seen in infrared spectra alone; and A1u + A2g + B1u + 2B2u, seen in neither.", "Only a few kinds of bond are examined in naming a mode's motion, so it may also stretch others.", "The lines are at their harmonic, transverse frequencies. Stability away from Γ wasn't calculated. Intensities are areas, averaged over directions and for a mole of the formula as it's written. A relative one has the largest as 100, and is null where symmetry forbids the line. Brackets give the direction of the field that is absorbed. Only the main shares of the kinetic energy are given.", "The remaining notes are on the crystal's structure and ground state.", "r²SCAN can choose the wrong magnetic order, or give one to a crystal that really has none."], "caution": "The crystal's structure or ground state is in some doubt; see the notes after the results.", "values": {"infrared_active_lines": 7, "strongest_line_cm-1": 887, "its_intensity_km_per_mol": 1991, "total_intensity_km_per_mol": 5659, "highest_polar_longitudinal_frequency_cm-1": 1140, "lines": [{"frequency_cm-1": 134, "symmetry": "B1u", "relative_intensity": null, "raman_active": false, "kinetic_energy": "O 100%", "motion": "turns SiO₄ groups"}, {"frequency_cm-1": 206, "symmetry": "B2g", "relative_intensity": null, "raman_active": true, "kinetic_energy": "O 100%", "motion": "bends SiO₄ groups"}, {"frequency_cm-1": 211, "symmetry": "Eg", "relative_intensity": null, "raman_active": true, "kinetic_energy": "O 54%, Si 24%, Nb 22%", "motion": "shifts SiO₄ groups"}, {"frequency_cm-1": 230, "symmetry": "A2g", "relative_intensity": null, "raman_active": false, "kinetic_energy": "O 100%", "motion": "turns SiO₄ groups"}, {"frequency_cm-1": 232, "symmetry": "B1g", "relative_intensity": null, "raman_active": true, "kinetic_energy": "Nb 93%"}, {"frequency_cm-1": 238, "symmetry": "Eg", "relative_intensity": null, "raman_active": true, "kinetic_energy": "O 62%, Nb 33%", "motion": "turns SiO₄ groups"}, {"frequency_cm-1": 309, "symmetry": "Eu (⊥ c)", "relative_intensity": 38, "raman_active": false, "kinetic_energy": "Nb 49%, O 36%"}, {"frequency_cm-1": 327, "symmetry": "Eg", "relative_intensity": null, "raman_active": true, "kinetic_energy": "O 45%, Nb 42%", "motion": "stretches Nb–O"}, {"frequency_cm-1": 361, "symmetry": "A2u (∥ c)", "relative_intensity": 53, "raman_active": false, "kinetic_energy": "O 54%, Nb 44%", "motion": "stretches Nb–O"}, {"frequency_cm-1": 367, "symmetry": "Eu (⊥ c)", "relative_intensity": 3, "raman_active": false, "kinetic_energy": "O 90%", "motion": "turns SiO₄ groups"}, {"frequency_cm-1": 368, "symmetry": "A1u", "relative_intensity": null, "raman_active": false, "kinetic_energy": "O 100%", "motion": "bends SiO₄ groups"}, {"frequency_cm-1": 418, "symmetry": "Eu (⊥ c)", "relative_intensity": 20, "raman_active": false, "kinetic_energy": "O 75%, Si 25%", "motion": "bends SiO₄ groups"}, {"frequency_cm-1": 421, "symmetry": "B1g", "relative_intensity": null, "raman_active": true, "kinetic_energy": "O 68%, Si 26%", "motion": "shifts SiO₄ groups"}, {"frequency_cm-1": 496, "symmetry": "A1g", "relative_intensity": null, "raman_active": true, "kinetic_energy": "O 100%", "motion": "bends SiO₄ groups"}, {"frequency_cm-1": 537, "symmetry": "Eg", "relative_intensity": null, "raman_active": true, "kinetic_energy": "O 70%, Si 26%", "motion": "bends SiO₄ groups"}, {"frequency_cm-1": 587, "symmetry": "B2u", "relative_intensity": null, "raman_active": false, "kinetic_energy": "O 100%", "motion": "bends SiO₄ groups"}, {"frequency_cm-1": 600, "symmetry": "A2u (∥ c)", "relative_intensity": 19, "raman_active": false, "kinetic_energy": "O 52%, Si 42%", "motion": "bends SiO₄ groups"}, {"frequency_cm-1": 632, "symmetry": "B1g", "relative_intensity": null, "raman_active": true, "kinetic_energy": "O 64%, Si 35%", "motion": "bends SiO₄ groups"}, {"frequency_cm-1": 887, "symmetry": "Eu (⊥ c)", "relative_intensity": 100, "raman_active": false, "kinetic_energy": "O 64%, Si 36%", "motion": "stretches Si–O antisymmetrically"}, {"frequency_cm-1": 937, "symmetry": "B2u", "relative_intensity": null, "raman_active": false, "kinetic_energy": "O 100%", "motion": "stretches Si–O symmetrically"}, {"frequency_cm-1": 942, "symmetry": "Eg", "relative_intensity": null, "raman_active": true, "kinetic_energy": "O 68%, Si 32%", "motion": "stretches Si–O antisymmetrically"}, {"frequency_cm-1": 983, "symmetry": "A1g", "relative_intensity": null, "raman_active": true, "kinetic_energy": "O 100%", "motion": "stretches Si–O symmetrically"}, {"frequency_cm-1": 1030, "symmetry": "A2u (∥ c)", "relative_intensity": 51, "raman_active": false, "kinetic_energy": "O 60%, Si 40%", "motion": "stretches Si–O antisymmetrically"}, {"frequency_cm-1": 1064, "symmetry": "B1g", "relative_intensity": null, "raman_active": true, "kinetic_energy": "O 66%, Si 34%", "motion": "stretches Si–O antisymmetrically"}]}, "structure": {"origin_choice": 2, "cell": {"a": 6.612, "c": 5.861}, "sites": [["Nb", "4a", 0, 0.75, 0.125], ["Si", "4b", 0, 0.25, 0.375], ["O", "16h", 0, 0.0702, 0.1876]], "relaxed_in": "r²SCAN", "starting_structure": "a calculated one from the Alexandria database"}, "ground_state": {"method": "r²SCAN", "program": "dft", "energy_above_hull_meV_per_atom": 101, "magnetic_order": "antiferromagnetic"}, "notes_on_the_results": {"notes": ["The Born charges, as means over directions and each element's atoms, are 4.78 for Nb, 3.48 for Si and −2.07 for O. A line's dipole needn't follow from the mean Born charges, since their principal values run from 2.84 to 4.76 for Si and from −2.83 to −0.96 for O.", "The remaining notes are on the crystal's structure and ground state.", "Without a U, the gap in r²SCAN of a compound with moments on an open d shell can be several times too narrow."]}, "run_times": {"this_property": ["r²SCAN finite-difference Γ-point phonons with their ground state (12 atoms, 192 k-points, spin-polarised): 10 min on 4 vCPUs (Intel Xeon Platinum 8488C).", "r²SCAN single point with Berry-phase polarisation, 9 runs (12 atoms, 7×7×7 k-mesh, spin-polarised): 17 to 90 s each on 4 vCPUs, summing to 6.6 min.", "HSE06 single point (12 atoms, 4×4×4 k-mesh, spin-polarised): 24 s on 16 vCPUs (AMD EPYC).", "HSE06 DFPT permittivity and Born charges with their ground state (12 atoms, 4×4×4 k-mesh, further k-points of its own for the field's response, spin-polarised): 1.9 min on 32 vCPUs (AMD EPYC).", "Together these used 2.2 vCPU-hours."]}}